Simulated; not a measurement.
{"formula": "Sr2YCu2CoO7", "space_group": "Fmmm", "property": "electric field gradients and quadrupole couplings", "method": {"name": "r²SCAN+U (U = 3 eV on Cu and 2.3 eV on Co)", "program": "dft", "known_error": "In our tests on 74 crystals, none a known magnet or with a U, 83 quadrupole couplings lay typically 10% from the measured ones, but small ones can be far off, and in four salts with nearly degenerate d orbitals Fe's Mössbauer splittings were mostly 1.6 to 3 times too large."}, "notes": ["The gradients are for atoms at rest. Vzz is the tensor's principal value of largest size. A coupling is the size of eQVzz/h, for the isotope's tabulated quadrupole moment Q (Stone, IAEA, INDC(NDS)-0833, 2021). A site's number counts its element's sites in the structure's order.", "The remaining notes are on the crystal's structure and ground state.", "In our tests on ten oxides and oxychlorides of divalent Cu, the gap in r²SCAN with a U missed measured ones by 0.4 eV on average, and was from 1.0 too narrow to 0.4 too wide.", "r²SCAN+U can choose the wrong magnetic order, or give one to a crystal that really has none.", "Where Cu is beyond divalent, the gap and the moments can be false: r²SCAN with a U gave both to LaCuO₃, whose films are paramagnetic metals (Wang et al., arXiv:2504.07369, 2025)."], "caution": "Some of these results are doubtful; see the notes after them.", "values": {"sites": {"Sr": {"Vzz_1e21_V_per_m2": -6.18, "asymmetry": 0.13, "isotope": "87Sr", "quadrupole_coupling_size_MHz": 45.6, "highest_NQR_line_MHz": 7.59}, "Y": {"Vzz_1e21_V_per_m2": -2.26, "asymmetry": 0.08}, "Cu": {"Vzz_1e21_V_per_m2": -9.61, "asymmetry": 0.04, "Vzz_axis": "along c", "isotope": "63Cu", "quadrupole_coupling_size_MHz": 51.1, "highest_NQR_line_MHz": 25.6}, "Co": {"Vzz_1e21_V_per_m2": 6.34, "asymmetry": 0.57, "isotope": "59Co", "quadrupole_coupling_size_MHz": 64.4, "highest_NQR_line_MHz": 13.3}, "O1": {"Vzz_1e21_V_per_m2": -3.97, "asymmetry": 1.0, "isotope": "17O", "quadrupole_coupling_size_MHz": 2.46, "highest_NQR_line_MHz": 0.65}, "O2": {"Vzz_1e21_V_per_m2": 9.34, "asymmetry": 0.24, "isotope": "17O", "quadrupole_coupling_size_MHz": 5.78, "highest_NQR_line_MHz": 1.72}, "O3": {"Vzz_1e21_V_per_m2": 9.44, "asymmetry": 0.25, "isotope": "17O", "quadrupole_coupling_size_MHz": 5.84, "highest_NQR_line_MHz": 1.73}, "O4": {"Vzz_1e21_V_per_m2": 9.31, "asymmetry": 0.26, "isotope": "17O", "quadrupole_coupling_size_MHz": 5.76, "highest_NQR_line_MHz": 1.71}, "O5": {"Vzz_1e21_V_per_m2": 3.31, "asymmetry": 0.17, "isotope": "17O", "quadrupole_coupling_size_MHz": 2.05, "highest_NQR_line_MHz": 0.612}}}, "structure": {"cell": {"a": 7.648, "b": 7.693, "c": 22.888}, "sites": [["Sr", "16m", 0, 0.2396, 0.0994], ["Y", "8c", 0, 0.25, 0.25], ["Cu", "16n", 0.2493, 0, 0.3224], ["Co", "8g", 0.3108, 0, 0], ["O", "8h", 0, 0.3283, 0], ["O", "8i", 0, 0, 0.1884], ["O", "8i", 0, 0, 0.3139], ["O", "16j", 0.25, 0.25, 0.1868], ["O", "16n", 0.2322, 0, 0.0749]], "relaxed_in": "r²SCAN+U (U = 3 eV on Cu and 2.3 eV on Co)", "starting_structure": "a calculated one from the Alexandria database"}, "ground_state": {"method": "r²SCAN+U", "program": "dft", "energy_above_hull_meV_per_atom": 12, "magnetic_order": "ferrimagnetic"}, "notes_on_the_results": {"notes": ["Among the atoms of Cu, Vzz lies along 2 different directions.", "By Löwdin's projections, Cu's d orbitals hold 9.32 electrons, and dxy + dx²−y² − (dxz + dyz)/2 − dz² is −0.55, with z along the axis of Vzz. These counts move charge from anions to cations, so they compare only between sites with like neighbours, and to about 0.03 electron. A positive imbalance makes Vzz more positive, but uneven p orbitals, which aren't counted, often outweigh it.", "The gradients are those of the magnetic state, whose order, uneven filling of the orbitals or slight distortion can give a site a gradient or an asymmetry that the structure's symmetry forbids. Where it makes a site's atoms differ, the largest is given. Vzz runs from +3.20 to +3.31 at O5. An NQR line leaves out the hyperfine field of that order, which would split it.", "Where the asymmetry is near 1, Vzz's sign and axis say little.", "The remaining notes are on the crystal's structure and ground state.", "The electrons with a U may settle in several states, and this is the lowest that a search found in this cell."]}, "run_times": {"this_property": ["r²SCAN+U single point with electric field gradients (26 atoms, 135 k-points, spin-polarised): 79 s on 16 vCPUs (AMD EPYC).", "r²SCAN+U single point (26 atoms, 135 k-points, spin-polarised): 53 s on 16 vCPUs (AMD EPYC).", "Together these used 35 vCPU-minutes."]}}